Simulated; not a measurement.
{"property": "the formation energy of a kink in a step, from a kinked vicinal face", "crystal": "fcc Pt", "terrace": "(111)", "step": "the B step (close-packed, with a triangular microfacet)", "kinked_faces": "(17 19 9)", "series": ["Kinks in the B step (close-packed, with a triangular microfacet) on Pt(111), by the kinks' spacing", "Kinks every 4.5 periods in the B step (close-packed, with a triangular microfacet) between the (111) terraces of fcc crystals, by the crystal"], "method": "Plane-wave PAW DFT in VASP 6.6.1, in r²SCAN+rVV10, PBEsol, RPBE and LDA, with the dataset Pt (made for PBE), a cutoff of 400 eV and 0.3 eV of first-order Methfessel–Paxton smearing, from which the energies are extrapolated to none. In rVV10, b is 11.95. PBEsol relaxed the atoms, keeping their symmetry, until no force passed 0.009 eV/Å, with rough real-space projectors and at least 8 k-points in the whole zone. Each method's energy is a single point on that structure, stretched to the method's own bulk lattice, on at least 36 k-points in PBEsol and as dense a mesh in the others. Each slab's energy includes a small correction for the truncation of its Ewald sum. The runs have no spin. There is no spin–orbit, zero-point or thermal term. No reconstruction was tried, though some real faces and edges have one.", "definitions": "At a kink a step moves sideways by one row of atoms. Its energy is that of a vicinal face with regularly kinked steps, less that of its terraces, from flat slabs, and less that of the same length of straight step, from a vicinal face with nearly the same terraces' width and thickness. It includes the kinks' interaction at this spacing. The distance between thermal kinks is an estimate for independent single kinks with no vibrational entropy: a × (1 + exp(ε/kT)/2), where a is the spacing of the edge's atoms and ε is the kink's energy. Each slab was cut from the bulk crystal with a centre of inversion, so that its two faces are alike, and no atom is held. Lengths are in Å, and atoms are listed from the outermost in. Neighbours are those within 3.32 Å as cut. An atom's move and the mean change in its distances to them are from the slab as cut. Its d centre is the mean energy of its filled d states, relative to the Fermi level.", "changes_in_PBEsol's_kink_energy_in_numerical_checks": {"slabs about 12.5 Å thick in place of 18": "-47 meV (15%)", "a k-mesh about 1.25 times as coarse each way": "+11 meV (3%)"}, "trial_with_spin": "In r²SCAN+rVV10, on the relaxation's k-mesh and begun with 1 μB on each transition-metal atom, the thinner kinked slab kept no moment over 0.05 μB.", "mean_distance_between_thermal_kinks_nm": {"25 °C": {"r²SCAN+rVV10": 29000.0, "PBEsol": 26000.0, "RPBE": 3500.0, "LDA": 36000.0}, "200 °C": {"r²SCAN+rVV10": 310.0, "PBEsol": 290.0, "RPBE": 83.0, "LDA": 360.0}, "400 °C": {"r²SCAN+rVV10": 32.0, "PBEsol": 30.0, "RPBE": 13.0, "LDA": 35.0}}, "straight_step's_energy_at_this_thickness_meV_per_period": {"r²SCAN+rVV10": 332, "PBEsol": 354, "RPBE": 229, "LDA": 381}, "in_PBEsol": {"kinked_slabs": [{"kinks'_spacing_ang": 12.5, "terraces'_mean_width_ang": 8.0, "missing_neighbours_per_kink_beyond_the_straight_step's": 1.0, "fall_in_the_kink's_energy_by_relaxation_meV": -3, "face": "(17 19 9)", "atoms": {"Pt": 119}, "thickness_in_the_terrace's_layers": 7.9, "cell_ang": [[12.691, 0.0, 0.0], [1.511, 8.17, 0.0], [0.0, 0.0, 29.1]], "upper_face's_atoms_that_lack_neighbours": ["Pt at 12.76 4.97 22.87; 6 neighbours; moved by +0.07 -0.19 -0.23; bonds -3.9%; d centre -2.56 eV", "Pt at 2.74 4.49 22.76; 7 neighbours; moved by +0.02 -0.17 -0.19; bonds -2.8%; d centre -2.69 eV", "Pt at 5.40 4.00 22.62; 7 neighbours; moved by -0.04 -0.15 -0.18; bonds -2.8%; d centre -2.70 eV", "Pt at 8.12 3.52 22.49; 7 neighbours; moved by -0.04 -0.13 -0.17; bonds -2.5%; d centre -2.65 eV", "Pt at 10.88 3.10 22.40; 8 neighbours; moved by +0.00 -0.05 -0.11; bonds -1.3%; d centre -2.71 eV", "Pt at 0.90 2.55 22.31; 9 neighbours; moved by -0.01 -0.10 -0.06; bonds -1.0%; d centre -2.85 eV", "Pt at 3.62 2.05 22.19; 9 neighbours; moved by +0.00 -0.09 -0.04; bonds -1.0%; d centre -2.86 eV", "Pt at 6.35 1.57 22.06; 9 neighbours; moved by +0.00 -0.07 -0.02; bonds -0.9%; d centre -2.86 eV", "Pt at 9.08 1.11 21.96; 9 neighbours; moved by +0.02 -0.03 +0.02; bonds -0.7%; d centre -2.84 eV", "Pt at 11.77 0.63 21.81; 9 neighbours; moved by -0.01 -0.01 +0.02; bonds -0.8%; d centre -2.83 eV", "Pt at 1.83 0.16 21.69; 9 neighbours; moved by +0.02 +0.02 +0.04; bonds -1.0%; d centre -2.87 eV", "Pt at 6.07 7.83 21.55; 9 neighbours; moved by +0.03 +0.03 +0.05; bonds -1.1%; d centre -2.87 eV", "Pt at 8.79 7.34 21.43; 9 neighbours; moved by +0.03 +0.04 +0.07; bonds -1.0%; d centre -2.85 eV", "Pt at 11.48 6.82 21.39; 10 neighbours; moved by +0.00 +0.02 +0.17; bonds +0.5%; d centre -2.89 eV", "Pt at 1.55 6.38 21.19; 11 neighbours; moved by +0.04 +0.09 +0.12; bonds +0.4%; d centre -3.14 eV", "Pt at 4.28 5.89 21.05; 11 neighbours; moved by +0.05 +0.10 +0.13; bonds +0.4%; d centre -3.12 eV", "Pt at 6.98 5.38 20.92; 11 neighbours; moved by +0.03 +0.10 +0.15; bonds +0.4%; d centre -3.12 eV", "Pt at 9.68 4.88 20.76; 11 neighbours; moved by +0.01 +0.09 +0.12; bonds +0.5%; d centre -3.11 eV"]}], "straight_slab": {"terraces'_width_ang": 8.0, "face": "(221)", "atoms": {"Pt": 27}, "thickness_in_the_terrace's_layers": 8.1, "cell_ang": [[2.769, 0.0, 0.0], [0.0, 8.308, 0.0], [0.0, 0.0, 29.0]], "upper_face's_atoms_that_lack_neighbours": ["Pt at 1.38 4.93 22.81; 7 neighbours; moved by +0.00 -0.15 -0.18; bonds -2.5%; d centre -2.66 eV", "Pt at 0.00 2.70 22.30; 9 neighbours; moved by +0.00 -0.07 -0.04; bonds -1.0%; d centre -2.88 eV", "Pt at 1.38 0.51 21.74; 9 neighbours; moved by +0.00 +0.04 +0.06; bonds -1.0%; d centre -2.87 eV", "Pt at 0.00 6.57 21.18; 11 neighbours; moved by +0.00 +0.11 +0.15; bonds +0.5%; d centre -3.12 eV"]}}, "bulk_lattices_ang": {"r²SCAN+rVV10": {"a": 3.935}, "PBEsol": {"a": 3.917}, "RPBE": {"a": 3.991}, "LDA": {"a": 3.902}}, "run_times": ["r²SCAN+rVV10 fit of a bulk lattice, in VASP (1 atoms): 153 s on 16 vCPUs (AMD EPYC).", "PBEsol fit of a bulk lattice, in VASP (1 atoms): 38 s on 16 vCPUs (AMD EPYC).", "RPBE fit of a bulk lattice, in VASP (1 atoms): 43 s on 16 vCPUs (AMD EPYC).", "LDA fit of a bulk lattice, in VASP (1 atoms): 37 s on 16 vCPUs (AMD EPYC).", "PBEsol relaxation of a slab, in VASP, 10 runs (4 to 27 atoms): 54 to 440 s each on 16 vCPUs (AMD EPYC, Intel Xeon).", "r²SCAN+rVV10 single point of a slab, in VASP, 9 runs (4 to 27 atoms): 139 to 1,950 s each on 16 vCPUs (AMD EPYC, Intel Xeon).", "PBEsol relaxation of a slab, in VASP, 2 runs (83 to 119 atoms): 2,293 to 5,625 s each on 32 vCPUs (AMD EPYC, Intel Xeon).", "r²SCAN+rVV10 single point of a slab, in VASP, 2 runs (83 to 119 atoms): 2,221 to 23,731 s each on 32 vCPUs (AMD EPYC).", "PBEsol single point of a slab, in VASP, 11 runs (4 to 27 atoms): 28 to 688 s each on 16 vCPUs (AMD EPYC, Intel Xeon).", "PBEsol single point of a slab, in VASP, 3 runs (83 to 119 atoms): 4,275 to 14,830 s each on 32 vCPUs (AMD EPYC, Intel Xeon).", "RPBE single point of a slab, in VASP, 9 runs (4 to 27 atoms): 38 to 848 s each on 16 vCPUs (AMD EPYC, Intel Xeon).", "RPBE single point of a slab, in VASP (119 atoms): 10,366 s on 32 vCPUs (AMD EPYC).", "LDA single point of a slab, in VASP, 9 runs (4 to 27 atoms): 36 to 594 s each on 16 vCPUs (AMD EPYC, Intel Xeon).", "LDA single point of a slab, in VASP (119 atoms): 7,981 s on 32 vCPUs (AMD EPYC)."]}